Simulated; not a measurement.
{"formula": "InAl2N3", "space_group": "Cc", "property": "lattice thermal conductivity", "of": {"temperature_K": 300}, "method": {"name": "the phonons' Boltzmann equation with three-phonon, four-phonon and isotope scattering, and wave-like tunnelling between branches, on forces from r²SCAN", "program": "The DFT code, phono3py 4.13 and FourPhonon 1.3, with our own scripts for the force constants", "known_error": "In our test of r²SCAN near 300 K on 44 crystals that are bonded in three dimensions, it lay typically 13% above single crystals' measured values and 50% above polycrystals', and one in ten was off by a factor of 2."}, "notes": ["In and Al are ordered here on sites with like surroundings, over which a real sample may mix them at random. The conductivity is the ordered model's. Scattering by disorder is left out, so the disordered alloy's may be several times lower, above all where it mixes unlike masses.", "The conductivity is a mean over directions, for the perfect lattice as it is at 0 K, whether or not that survives to this temperature.", "The force constants were fitted to the forces in 142 randomly displaced supercells, with Born charges found by perturbation theory with r²SCAN.", "The strongest bonds set the cubic forces' share, which says little of a loosely held atom.", "The carriers' medians are weighted by the heat that each mode carries, and that of the free path needn't be the product of the other two. These medians follow whichever modes still carry the heat, so more scattering can raise them.", "Branches are counted from the lowest at each wavevector.", "The phonons' mesh has 810 wavevectors, and a listed mode's share of the heat is that of all its equivalent wavevectors together. The modes nearest Γ also stand for the longer waves that the mesh misses, so their shares, and those of the lowest frequencies, depend on the mesh.", "The grains' walls are taken to scatter every phonon. The values by axis within one grain include tunnelling.", "Wavevectors q are in the reciprocal axes of the conventional cell. After ≡ comes the shortest equivalent one.", "The remaining notes are on the crystal's structure and ground state.", "The gap in r²SCAN is typically 20 to 30% too narrow, by our tests."], "values": {"conductivity_W_per_m_K": 61, "conductivity_by_axis_W_per_m_K": {"a": 64, "b": 55, "c": 65}, "principal_conductivities_W_per_m_K": [55, 60, 67], "isotopically_pure_conductivity_W_per_m_K": 61, "conductivity_in_100_nm_grains_W_per_m_K": 17, "conductivity_by_axis_within_one_100_nm_grain_W_per_m_K": {"a": 17, "b": 13, "c": 20}, "frequency_below_which_heat_is_carried_in_100_nm_grains_cm-1": {"50%": 120, "90%": 363}, "percent_of_heat_by_the_lowest_three_branches_in_100_nm_grains": 54, "lattice_thermal_diffusivity_mm2_per_s": 26, "isochoric_heat_capacity_MJ_per_m3_K": 2.31, "heat_carriers": {"median_free_path_nm": 500, "median_speed_km_per_s": 4.4, "median_lifetime_ps": 110, "percent_of_heat_capacity_that_carries_half_the_heat": 0.63}, "frequency_below_which_heat_is_carried_cm-1": {"50%": 76, "90%": 247}, "percent_of_heat_by_frequency_cm-1": {"0 to 50": 19, "50 to 100": 55, "100 to 150": 13, "150 to 200": 1, "200 to 250": 2, "250 to 300": 3, "300 to 350": 3, "over 350": 4}, "percent_of_heat_by_branch": {"1": 35, "2": 26, "3": 23, "4": 1, "5": 1, "6": 1, "7 to 36": 12}, "modes_that_carry_the_most_heat": [{"branch": 3, "at": "q = (0, 1/5, 0)", "equivalent_wavevectors": 2, "frequency_cm-1": 54, "speed_km_per_s": 7.7, "lifetime_ps": 300, "percent_of_heat": 3.8}, {"branch": 3, "at": "q = (1/9, 1/5, 0)", "equivalent_wavevectors": 4, "frequency_cm-1": 78, "speed_km_per_s": 7.5, "lifetime_ps": 140, "percent_of_heat": 2.8}, {"branch": 3, "at": "q = (0, 1/5, 1/9)", "equivalent_wavevectors": 4, "frequency_cm-1": 76, "speed_km_per_s": 7.1, "lifetime_ps": 130, "percent_of_heat": 2.4}, {"branch": 1, "at": "q = (1/9, 1/5, 0)", "equivalent_wavevectors": 4, "frequency_cm-1": 40, "speed_km_per_s": 5.4, "lifetime_ps": 210, "percent_of_heat": 2.3}, {"branch": 1, "at": "q = (0, 1/5, 1/9)", "equivalent_wavevectors": 4, "frequency_cm-1": 41, "speed_km_per_s": 5.4, "lifetime_ps": 200, "percent_of_heat": 2.2}, {"branch": 3, "at": "q = (1/9, 0, −1/9)", "equivalent_wavevectors": 2, "frequency_cm-1": 57, "speed_km_per_s": 6.7, "lifetime_ps": 200, "percent_of_heat": 2.0}, {"branch": 1, "at": "q = (1/9, 0, −1/9)", "equivalent_wavevectors": 2, "frequency_cm-1": 42, "speed_km_per_s": 5.0, "lifetime_ps": 350, "percent_of_heat": 1.9}, {"branch": 3, "at": "q = (1/9, 0, 0)", "equivalent_wavevectors": 2, "frequency_cm-1": 62, "speed_km_per_s": 8.6, "lifetime_ps": 120, "percent_of_heat": 1.9}], "heat_capacity_weighted_anharmonic_linewidth_percent_of_frequency": 0.33, "cubic_forces_at_classical_thermal_displacements_percent_of_harmonic": 14, "four_phonon_percent_of_heat_carrying_phonons_scattering": 2, "tunnelling_percent_of_conductivity": 0}, "structure": {"cell": {"a": 5.59, "b": 9.73, "c": 5.554, "beta": 108.9}, "sites": [["In", "4a", 0, 0.0875, 0], ["Al", "4a", 0.0003, 0.4175, 0.9971], ["Al", "4a", 0.4979, 0.2444, 0.9965], ["N", "4a", 0.3524, 0.3987, 0.0962], ["N", "4a", 0.3589, 0.2309, 0.6312], ["N", "4a", 0.407, 0.0811, 0.1343]], "relaxed_in": "r²SCAN", "starting_structure": "a calculated one from the Alexandria database"}, "ground_state": {"method": "r²SCAN", "program": "dft", "energy_above_hull_meV_per_atom": 50, "magnetic_order": "none"}, "notes_on_the_results": {"notes": ["The direction of the lowest principal value lies along b.", "The conductivity would be 2% higher without four-phonon scattering, and unchanged in the relaxation-time approximation.", "Our own correction for the longest sound waves, which phono3py's mesh samples poorly, gives 16% of the conductivity.", "By the fitted force constants, the lowest optical mode at Γ is 121 cm⁻¹, moving the atoms mostly along a, with 86% of its kinetic energy on In; and the lowest mode of the waves that double the cell, at the zone-boundary point q = (1, 0, 0) ≡ (0, 1, 0), is 93 cm⁻¹, with 84% of its kinetic energy on In. A mode can be low because its atoms are heavy, so these shares needn't show which atom is held most loosely.", "A separate calculation of its harmonic spectrum, by frozen waves, found no imaginary mode at its own wavevectors.", "The remaining notes are on the crystal's structure and ground state.", "Another structure of this formula, one from the Materials Project in space group Cmc2_1, lies 42 meV per atom below the crystal."]}, "run_times": {"this_property": ["Drawing of randomly displaced supercells: 3 s on 4 vCPUs (AMD EPYC).", "r²SCAN single point, 48 runs: from 5 s (60 atoms, 2×2×2 k-mesh) to 11 s (60 atoms, 12 k-points) on 16 vCPUs (AMD EPYC), summing to 6.0 min.", "r²SCAN single point, 98 runs: from 4 s (36 atoms, 6 k-points) to 20 s (60 atoms, 6 k-points) on 4 vCPUs, summing to 20 min.", "r²SCAN DFPT permittivity and Born charges with their ground state (12 atoms, 5×5×5 k-mesh, further k-points of its own for the field's response): 21 s on 16 vCPUs (AMD EPYC).", "phono3py and FourPhonon, phonon Boltzmann transport with three-phonon scattering and randomly sampled four-phonon processes, after a fit of force constants to given forces (12 atoms, 810 three-phonon q-points): 7.5 min on 16 vCPUs (AMD EPYC).", "Together these used 5.0 vCPU-hours."]}}